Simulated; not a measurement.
{"formula": "CsZr6CI14", "space_group": "Cmce", "property": "electric field gradients and quadrupole couplings", "method": {"name": "r²SCAN+rVV10", "program": "dft", "known_error": "In our tests on 74 crystals, none a known magnet or with a U, 83 quadrupole couplings lay typically 10% from the measured ones, but small ones can be far off, and in four salts with nearly degenerate d orbitals Fe's Mössbauer splittings were mostly 1.6 to 3 times too large."}, "notes": ["The gradients are for atoms at rest. Vzz is the tensor's principal value of largest size. A coupling is the size of eQVzz/h, for the isotope's tabulated quadrupole moment Q (Stone, IAEA, INDC(NDS)-0833, 2021). A site's number counts its element's sites in the structure's order.", "Spin–orbit coupling is left out, which can move the gradients at and beside I. In our tests it moved some heavy elements' by next to nothing, and Bi's in Bi₂Se₃ by over half.", "The gradients are those of the magnetic state, whose order, uneven filling of the orbitals or slight distortion can give a site a gradient or an asymmetry that the structure's symmetry forbids. Where it makes a site's atoms differ, the largest is given. An NQR line leaves out the hyperfine field of that order, which would split it.", "The remaining notes are on the crystal's structure and ground state.", "r²SCAN+rVV10 can choose the wrong magnetic order, or give one to a crystal that really has none."], "caution": "Some of these results are doubtful; see the notes after them.", "values": {"sites": {"Cs": {"Vzz_1e21_V_per_m2": -3.14, "asymmetry": 0.23, "isotope": "133Cs", "quadrupole_coupling_size_MHz": 0.26, "highest_NQR_line_MHz": 0.056}, "Zr1": {"Vzz_1e21_V_per_m2": 0.84, "asymmetry": 0.06, "isotope": "91Zr", "quadrupole_coupling_size_MHz": 3.56, "highest_NQR_line_MHz": 1.07}, "Zr2": {"Vzz_1e21_V_per_m2": -3.69, "asymmetry": 0.44, "isotope": "91Zr", "quadrupole_coupling_size_MHz": 15.7, "highest_NQR_line_MHz": 4.55}, "C": {"Vzz_1e21_V_per_m2": -0.71, "asymmetry": 0.0}, "I1": {"Vzz_1e21_V_per_m2": -24.0, "asymmetry": 0.83, "Vzz_axis": "at 89° to its shortest bond (to Zr)", "isotope": "127I", "quadrupole_coupling_size_MHz": 400, "highest_NQR_line_MHz": 109}, "I2": {"Vzz_1e21_V_per_m2": 37.8, "asymmetry": 0.48, "Vzz_axis": "at 23° to its shortest bond (to Zr)", "isotope": "127I", "quadrupole_coupling_size_MHz": 629, "highest_NQR_line_MHz": 181}, "I3": {"Vzz_1e21_V_per_m2": 25.8, "asymmetry": 0.74, "Vzz_axis": "at 35° to its shortest bond (to Zr)", "isotope": "127I", "quadrupole_coupling_size_MHz": 429, "highest_NQR_line_MHz": 118}, "I4": {"Vzz_1e21_V_per_m2": -22.7, "asymmetry": 0.67, "Vzz_axis": "at 88° to its shortest bond (to Zr)", "isotope": "127I", "quadrupole_coupling_size_MHz": 377, "highest_NQR_line_MHz": 105}, "I5": {"Vzz_1e21_V_per_m2": -25.1, "asymmetry": 0.57, "Vzz_axis": "at 89° to its shortest bond (to Zr)", "isotope": "127I", "quadrupole_coupling_size_MHz": 418, "highest_NQR_line_MHz": 119}}}, "structure": {"cell": {"a": 15.875, "b": 14.347, "c": 12.973}, "sites": [["Cs", "4a", 0, 0, 0], ["Zr", "8f", 0, 0.131, 0.4032], ["Zr", "16g", 0.1046, 0.0636, 0.6067], ["C", "4b", 0.5, 0, 0], ["I", "8d", 0.2477, 0, 0], ["I", "8e", 0.25, 0.3483, 0.25], ["I", "8f", 0, 0.158, 0.7604], ["I", "16g", 0.1251, 0.0895, 0.2501], ["I", "16g", 0.1255, 0.2427, 0.5055]], "relaxed_in": "r²SCAN+rVV10", "starting_structure": "a calculated one from the Materials Project"}, "ground_state": {"method": "r²SCAN+rVV10", "program": "dft", "energy_above_hull_meV_per_atom": 0, "magnetic_order": "ferromagnetic", "kind_of_order_is_decided_in_this_method": false}, "notes_on_the_results": {"notes": ["By Löwdin's projections, I2's p orbital along the axis of Vzz holds 1.67 electrons, and the two across it 1.91 each on average; I3's p orbital along the axis of Vzz holds 1.65 electrons, and the two across it 1.78 each on average; I5's p orbital along the axis of Vzz holds 1.85 electrons, and the two across it 1.68 each on average. These counts move charge from anions to cations, so they compare only between sites with like neighbours, and to about 0.03 electron. In our tests such counts followed large changes of a gradient, but not always those of about 10%.", "Where the asymmetry is near 1, Vzz's sign and axis say little.", "The remaining notes are on the crystal's structure and ground state.", "The magnetic order is undecided, since a rougher run with opposed spins, which are slight within the atomic spheres, ended near or below parallel spins and wasn't followed up.", "The ground state's band edges weren't searched for again with spin–orbit coupling, so its gap with that may be too wide.", "In r²SCAN+rVV10, a gap as narrow as this crystal's is often half the real one, or less."]}, "run_times": {"this_property": ["r²SCAN+rVV10 single point with electric field gradients, 2 runs (44 atoms, spin-polarised): 5.2 min (72 k-points) and 7.4 min (36 k-points) on 16 vCPUs (Intel Xeon).", "r²SCAN+rVV10 single point (44 atoms, 72 k-points, spin-polarised): 12 min on 16 vCPUs (Intel Xeon).", "Together these used 6.6 vCPU-hours."]}}